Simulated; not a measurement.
{"formula": "CaV2O6", "space_group": "C2/m", "property": "relaxed structure and ground state", "method": {"name": "PBE", "program": "VASP 6.6.1", "in_general": "The crystal is relaxed with density functional theory in VASP, a plane-wave PAW code, using PBE, a GGA functional, with spin. DFT starts from a learned potential's guess (PET-MAD or PET-OMat) where that lies near the starting structure, and from the starting structure too where the guess goes far. A few collinear magnetic orders are tried wherever a moment survives, and the relaxation keeps the starting symmetry unless such an order lowers it. All this is at 0 K, for perfectly ordered crystals, without zero-point energy, spin–orbit coupling, a Hubbard U or long-range dispersion forces. VASP gives the energies, forces and stresses, and our own optimiser moves the atoms and the cell, with the stress corrected for the finite cutoff."}, "structure": {"cell": {"a": 10.805, "b": 3.652, "c": 7.245, "beta": 100.62}, "sites": [["Ca", "2a", 0, 0, 0], ["V", "4i", 0.2537, 0, 0.6775], ["O", "4i", 0.1268, 0, 0.7699], ["O", "4i", 0.2367, 0, 0.3968], ["O", "4i", 0.3818, 0, 0.8512]], "relaxed_in": "PBE", "starting_structure": "a calculated one from the Materials Project", "before_relaxation": {"space_group": "C2/m", "cell": {"a": 10.053, "b": 3.643, "c": 7.138, "beta": 104.05}, "sites": [["Ca", "2a", 0, 0, 0], ["V", "4i", 0.2327, 0, 0.6695], ["O", "4i", 0.0832, 0, 0.723], ["O", "4i", 0.2498, 0, 0.3978], ["O", "4i", 0.3567, 0, 0.8769]]}}, "values": {"volume_Å3_per_atom": 15.61, "density_g_per_cm3": 2.81, "formation_energy_eV_per_atom": -2.628, "band_gap_eV": 2.73, "least_direct_gap_eV": 2.83, "magnetic_order": "none"}, "notes_on_the_results": {"notes": ["Relaxed CaV₂O₆: space group C2/m, 9 atoms in the primitive cell, 15.61 Å³ per atom, 2.81 g/cm³", "Neighbours: Ca has 6 O (2 at 2.34 and 4 at 2.37 Å) [CaO₆ octahedron, angles 79 to 101°]. V has 5 O (2 at 1.63 to 1.69 and 3 at 1.91 to 2.01 Å, the nearest two 109° apart). O1 has 1 V at 1.63 Å and 1 Ca at 2.34 Å. O2 has 3 V (2 at 1.91 and 1 at 2.01 Å). O3 has 1 V at 1.69 Å and 2 Ca at 2.37 Å. The shortest V–V distance is 3.14 Å, Ca–Ca 3.65 Å and Ca–V 3.69 Å.", "DFT ends in this structure both from the starting structure and from a learned potential's guess.", "Formation energy: −2.628 eV per atom, from fcc Ca (space group Fm-3m), bcc V (space group Im-3m) and O₂ molecules.", "Magnetism: no moments survive from a start with parallel spins.", "Band gap (PBE): 2.73 eV, indirect, from the zone-boundary point k = (0, 0, 0.5) to the zone-boundary point k = (0.5, 0.5, 0). The least direct gap is 2.83 eV, at the zone-boundary point k = (0, 0, 0.5). Here k is in the reciprocal axes of the conventional cell."]}, "run_times": {"this_calculation": ["VASP, PBE single point, 3 runs (9 atoms): from 26 s (36 k-points, spin-polarised, light settings) to 38 s (162 k-points) on 16 vCPUs (AMD EPYC), summing to 91 s.", "The learned potential PET-OMat, finite-difference Hessian to precondition DFT's relaxation, 3 runs (9 atoms): 9 s each on 4 vCPUs, summing to 27 s.", "VASP, PBE relaxation, 3 runs (9 atoms): from 35 s (24 k-points, 2 steps) to 89 s (30 k-points, 8 steps) on 16 vCPUs, summing to 3.1 min.", "VASP, PBE single point with band energies (9 atoms, 80 k-points, bands at 225 k-points): 99 s on 16 vCPUs (AMD EPYC).", "Together these used 1.7 vCPU-hours."]}}